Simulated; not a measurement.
{"material": "amorphous La₃₁Al₃₀Zr₃₀Nb₉ oxide", "family": "amorphous high-κ oxides", "design": {"base": "Al", "second": "La", "second_percent": 31, "third": "Zr", "third_percent": 30, "fourth": "Nb", "fourth_percent": 9, "nitrogen": 0}, "nominal_atomic_percent": {"Al": 10.95, "La": 11.31, "Nb": 3.28, "O": 63.5, "Zr": 10.95}, "method": "The learned potential PET-MAD-S 1.6 cooled 6 melts of about 101 atoms (starting temperature 3800 to 4400 K) at 83 to 98 K/ps, with its pressure corrected to DFT's, to 45% of their starting temperature, and then to 300 K in a few ps. r²SCAN+rVV10 then relaxed each glass's atoms and volume at 0 K. Springs kept the hot anions from pairing. So fast a quench leaves more disorder than a real glass has, and the composition may really crystallise or unmix. VASP then calculated the cells in r²SCAN+rVV10 at one k-point, without spin. A cell counts as relaxed if no force is over 0.15 eV/Å. A learned potential proposes how the ions follow a strain or a field, and directions in which it slides are pinned. That can leave one cell's modulus a fifth too high. The moduli are Voigt's averages, an upper bound. Neighbours are counted within 1.32 times the cation's usual distance to its three nearest anions, and their means are over the cations. The mean bond length averages each kind of bond's median. The formation energy is from the elements' crystals and molecules, whose runs had their own cutoff and k-meshes, with no correction. The electrons' responses are plain r²SCAN's. The spectrum is of independent electrons on a finer mesh, with the empty bands raised by HSE06's shift. Tauc's line is fitted where α is 30,000 to 200,000 per cm, and no gap is given where it ends well below the cells' lowest transitions. The index is at 633 nm, from ε∞ in a finite field, with that spectrum's dispersion.", "check_against_measurements": {"summary": "Against measurements on dense films and bulk glasses of oxides and oxynitrides, this method's mean error, and its root-mean-square error in a change, were: density 1% low and 5% (45 cases); Young's modulus 18% low and 21% (29 cases); index 1% high and 3% (34 cases); dielectric constant κ 3% low and 37% (76 cases); Tauc gap 13% low and 23% (31 cases, and 1 with no value). Over amorphous materials of all sorts, they were 1% high and 2% for 50 bond lengths, and 1% high and 13% for 53 coordination numbers. No formation energy or thermal conductivity was compared.", "properties": {"density": {"bar": "met", "least_change_taken_as_resolved": "12%"}, "Young's modulus": {"bar": "missed, with an error in a change of 21% (23% among films), against a bar of 11% and 64% for predicting no change", "least_change_taken_as_resolved": "26%"}, "refractive index": {"bar": "missed, with an error in a change of 4.1% among films, against a bar of 3.5% and 19% for predicting no change", "least_change_taken_as_resolved": "7%"}, "dielectric constant κ": {"bar": "missed, with an error in a change of 37% (45% among films), against a bar of 15% and 90% for predicting no change", "least_change_taken_as_resolved": "57%"}, "Tauc gap": {"bar": "missed, with an error in a change of 23%, against a bar of 9% and 39% for predicting no change", "least_change_taken_as_resolved": "26%"}, "mean bond length": {"bar": "missed, with an error in a change of 2.7% among films, against a bar of 2% and 22% for predicting no change", "least_change_taken_as_resolved": "4%"}, "mean coordination number": {"bar": "missed, with an error in a change of 13% (15% among films), against a bar of 10% and 69% for predicting no change", "least_change_taken_as_resolved": "17%"}}}, "known_limit": "In the comparison with measurements, five of nine films with much La or Zr had a calculated κ of 1.6 to 1.8 times the measured one, though two of LaLuO₃ had a third too little. So a rise in κ that comes from adding either may not be real.", "density_g_per_cm3": {"mean": 5.107, "standard_error": 0.054, "cells": 6}, "youngs_modulus_gpa": {"mean": 96.416, "standard_error": 3.397, "cells": 6}, "refractive_index": {"mean": 2.003, "standard_error": 0.01, "cells": 4}, "static_dielectric_constant": {"mean": 18.987, "standard_error": 0.627, "cells": 4}, "tauc_gap_ev": {"mean": 4.882, "standard_error": 0.031, "cells": 4}, "mean_coordination": {"mean": 5.937, "standard_error": 0.063, "cells": 6}, "mean_bond_length_angstrom": {"mean": 2.181, "standard_error": 0.009, "cells": 6}, "formation_energy_ev_per_atom": {"mean": -3.501, "standard_error": 0.008, "cells": 6}, "reuss_lower_bound_on_youngs_modulus_gpa": 84.531, "neighbours": {"Al": {"O": {"number": 4.343, "median_distance_angstrom": 1.778}}, "La": {"O": {"number": 7.406, "median_distance_angstrom": 2.513}}, "Nb": {"O": {"number": 5.7, "median_distance_angstrom": 1.965}}, "O": {"Al": {"number": 0.754, "median_distance_angstrom": 1.778}, "La": {"number": 1.324, "median_distance_angstrom": 2.513}, "Nb": {"number": 0.295, "median_distance_angstrom": 1.965}, "Zr": {"number": 1.041, "median_distance_angstrom": 2.111}}, "Zr": {"O": {"number": 6.091, "median_distance_angstrom": 2.111}}}, "spectrum": {"note": "Near and below the gap it includes the defect states that so fast a quench leaves.", "photon_energy_ev": [3.9, 4.4, 4.9, 5.4, 5.9, 6.4, 6.9, 7.4, 7.9], "epsilon_2": [0.0, 0.001, 0.04, 0.318, 1.144, 2.012, 3.208, 4.083, 4.289]}, "notes_on_the_results": {"remarks": ["HSE06's highest filled and lowest empty levels at Γ, which may be a defect's, lie 4.33, 4.63, 4.91, 4.72 eV apart in the cells. It puts the six levels on each side of the gap 1.12 eV further apart, on average, than r²SCAN does.", "Tauc's line is fitted to the cells' mean r²SCAN spectrum of independent electrons, raised by that much, where α is 30,000 to 200,000 cm⁻¹. α first reaches 10,000 cm⁻¹ at 5.15 eV and 100,000 cm⁻¹ at 5.75 eV.", "The cells' own indices are 2.011, 1.985, 1.986, 2.028, and those cells' mean density is 5.072 g/cm³."]}, "run_times": ["melt and quench on the learned potential PET-MAD-S 1.6 (with VASP's single points, to correct its pressure), 6 runs (101 to 102 atoms): 6,535 to 9,087 s each on 4 vCPUs (AMD EPYC).", "r²SCAN+rVV10 relaxation in VASP, 6 runs (101 to 102 atoms): 554 to 1,739 s each on 16 vCPUs (AMD EPYC, Intel Xeon).", "r²SCAN response to a field in VASP, 4 runs (101 to 102 atoms): 1,739 to 3,474 s each on 16 vCPUs (AMD EPYC, Intel Xeon).", "r²SCAN+rVV10 force constants in VASP, 4 runs (101 to 102 atoms): 651 to 920 s each on 16 vCPUs (AMD EPYC, Intel Xeon).", "r²SCAN+rVV10 elastic constants in VASP, 6 runs (101 to 102 atoms): 1,141 to 1,805 s each on 16 vCPUs (AMD EPYC, Intel Xeon).", "HSE06 levels in VASP, 4 runs (101 to 102 atoms): 187 to 568 s each on 16 vCPUs (AMD EPYC, Intel Xeon).", "r²SCAN optical spectrum in VASP, 4 runs (101 to 102 atoms): 1,106 to 2,032 s each on 16 vCPUs (AMD EPYC)."]}